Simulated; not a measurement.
{"formula": "V2RuN", "space_group": "P6_3/mmc", "property": "Mössbauer parameters", "of": {"nucleus": "99Ru"}, "method": {"name": "r²SCAN", "program": "dft", "known_error": "In our tests its isomer shifts missed 11 measured ones by 0.06 mm/s on average, of a range of 1.9."}, "notes": ["The parameters are for atoms at rest. Velocities are for the γ ray of 89.4 keV. The coupling is eQVzz, for the excited level's tabulated quadrupole moment Q of +231 mb (Stone, IAEA, INDC(NDS)-0833, 2021).", "The isomer shift is against Ru metal, from the density at the nucleus by a straight line that is fitted to the measured shifts of 11 sites. Four of those are complex ions, which we calculated in salts of our own choice. We haven't compared this nucleus's calculated couplings with measured ones."], "values": {"sites": {"Ru": {"isomer_shift_mm_per_s": 0.02, "quadrupole_coupling_mm_per_s": -0.39, "Vzz_1e21_V_per_m2": -4.99, "asymmetry": 0, "Vzz_axis": "along c"}}}, "structure": {"cell": {"a": 2.829, "c": 12.829}, "sites": [["V", "4f", "1/3", "2/3", 0.5874], ["Ru", "2c", "1/3", "2/3", 0.25], ["N", "2a", 0, 0, 0]], "relaxed_in": "r²SCAN", "starting_structure": "a calculated one, made by putting other elements into a structure from the Materials Project or the Crystallography Open Database and relaxing it with the learned potential PET-OMat"}, "ground_state": {"method": "r²SCAN", "program": "dft", "energy_above_hull_meV_per_atom": 48, "magnetic_order": "none"}, "notes_on_the_results": {"notes": ["By Löwdin's projections, Ru's d orbitals hold 7.26 electrons, and dxy + dx²−y² − (dxz + dyz)/2 − dz² is −0.16, with z along the axis of Vzz. These counts move charge from anions to cations, so they compare only between sites with like neighbours, and to about 0.03 electron. A positive imbalance makes Vzz more positive, but uneven p orbitals, which aren't counted, often outweigh it."]}, "run_times": {"this_property": ["r²SCAN single point with electric field gradients (8 atoms, 5,887 k-points): 9 s on 16 vCPUs (AMD EPYC).", "r²SCAN single point with electric field gradients (8 atoms, 2,420 k-points): 15 s on 4 vCPUs (AMD EPYC).", "r²SCAN single point (8 atoms, 1,156 k-points): 17 s on 4 vCPUs (AMD EPYC).", "Together these used 4.5 vCPU-minutes."]}}